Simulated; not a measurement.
{"material": "amorphous Al₀.₇Y₀.₃O₁.₅ on monolayer WSe₂", "family": "amorphous insulators on monolayer channels", "design": {"channel": "WSe2", "host": "Al", "guest": "Y", "share": 0.3, "nitrogen": 0}, "what": "one periodic stack of amorphous Al₀.₇Y₀.₃O₁.₅ and monolayer WSe₂, with two interfaces", "formula": "Al38W12Y16H8O85Se24", "method": "A stack is periodic, with one perfect trigonal prismatic sheet of 12 formula units between the two faces of a film of the insulator. The film was melted and quenched alone by the learned potential PET-MAD, with every mass set to 25 u, and four hydrogens on each face, which extra anions balance (two H₂O in an oxide). Restraints kept it within 21 Å, the anions apart, and each hydrogen on an anion near its face. That potential, with D3's dispersion, laid the sheet on the film and set the stack's height. Then r²SCAN+rVV10 relaxed its atoms for up to about eight steps at Γ, and r²SCAN at one other k-point lined up the sheet and the film's middle by the potentials at their atoms. The insulator's edges are medians over 6 cells of the glass alone, which PET-MAD quenched and r²SCAN relaxed. They are from PBE0 with 1/ε∞ of exact exchange, in one snapshot of PET-MAD's zero-point and 300 K vibrations. The sheet is cut from the 2H crystal, as r²SCAN+rVV10 relaxes that. Its edges are the free sheet's in HSE06, each moved as spin–orbit coupling moves r²SCAN's. The code is our DFT code, but for the crystal, the spin–orbit shifts and the glass's ε∞, which are VASP's.", "check_against_measurements": {"summary": "This method failed its check, against 20 barriers for holes by photoemission on MoS₂ and WS₂ of one or more layers. A change of insulator was 1.31 eV off (root mean square), where 0.5 was allowed and predicting no change gives 1.28. The values were 1.0 eV off, and the worst, one each of TiO₂ and ZnO, 2.5 eV. Three changes of channel on silica were 0.95 eV off, against 0.57. Six conduction edges by internal photoemission were from 0.4 eV too low to 1.4 eV too high. These figures are from before hydrogen was tethered to the anions in the melt. The channel's gap, which the barrier for electrons subtracts, is unchecked, as are the density, the permittivity and the bonds.", "properties": {}}, "caveats": ["The barriers rest on the dipoles of the film's faces, which the potential and the assumed amount of hydrogen set, and the standard errors leave that out. The potential feels no long-range field, and nothing keeps a film unpolarised. So a stack's barriers are for the film's middle, between faces whose own can differ by 2 eV. An insulator that is grown on a sheet may meet it quite differently, and its screening of the sheet's gap isn't included.", "A stack has a gap if r²SCAN gives it over 0.3 eV at its one k-point. The others are averaged in, and the mean is unsound if they are the majority.", "By our own rule, a cell is partly crystallised if its cations' strongest Bragg peak is over half a perfect crystal's. Glassy ones have 0.15 to 0.4 of it, and some lie between.", "The hybrid's gaps of these glasses can miss those of real films by about 2 eV either way. Silica's is 9.9 eV against a measured 8.9 (Afanas'ev and Stesmans, 2000).", "The quick quench leaves defects in some films, such as molecules of water, or silicon with under four anions."], "this_stack": {"electron_barrier_ev": 1.454, "hole_barrier_ev": 3.356, "r2scan_gap_at_one_k_point_ev": 2.276}, "mean_of_all_stacks": {"electron_barrier_ev": 1.811, "hole_barrier_ev": 3.004, "percent_with_a_gap": 100.0}, "partly_crystallised": false, "strongest_bragg_peak_of_the_cations": 0.205, "closest_pair_across_without_hydrogen": {"atoms": "Se–O", "angstrom": 3.02}, "hydrogens_on_no_anion": 0, "oxygens_with_two_or_more_hydrogens": 1, "quench_ps": 14.4, "structure_from_learned_potential": {"lattice_angstrom": [[11.424, 0.0, 0.0], [-5.712, 9.894, 0.0], [0.0, 0.0, 25.192]], "sites_fractional": [["W", 0.1772, 0.7029, 0.0639], ["Se", 0.8432, 0.3694, 0.9985], ["Se", 0.8432, 0.3697, 0.13], ["W", 0.344, 0.037, 0.0636], ["Se", 0.0095, 0.7024, 0.9978], ["Se", 0.0105, 0.7046, 0.1293], ["W", 0.1777, 0.2035, 0.0636], ["Se", 0.8444, 0.8714, 0.9977], ["Se", 0.846, 0.873, 0.1286], ["W", 0.3435, 0.537, 0.0639], ["Se", 0.0115, 0.2045, 0.9976], ["Se", 0.0111, 0.2037, 0.1299], ["W", 0.5099, 0.8699, 0.0639], ["Se", 0.1772, 0.5365, 0.9977], ["Se", 0.177, 0.5366, 0.1301], ["W", 0.5092, 0.3688, 0.0641], ["Se", 0.1781, 0.0373, 0.9971], ["Se", 0.1773, 0.0371, 0.1297], ["W", 0.6774, 0.7056, 0.064], ["Se", 0.3442, 0.3705, 0.9978], ["Se", 0.3431, 0.3699, 0.13], ["W", 0.8445, 0.0382, 0.0634], ["Se", 0.5108, 0.704, 0.9977], ["Se", 0.5104, 0.7038, 0.13], ["W", 0.6758, 0.2027, 0.0641], ["Se", 0.3434, 0.8697, 0.9978], ["Se", 0.3434, 0.8699, 0.1299], ["W", 0.8431, 0.5363, 0.0643], ["Se", 0.5106, 0.2037, 0.9974], ["Se", 0.5097, 0.2028, 0.1302], ["W", 0.0117, 0.8719, 0.0631], ["Se", 0.6763, 0.5379, 0.9994], ["Se", 0.676, 0.5374, 0.1296], ["W", 0.011, 0.3704, 0.0641], ["Se", 0.6764, 0.0369, 0.9979], ["Se", 0.6772, 0.0364, 0.1298], ["O", 0.0418, 0.1805, 0.6007], ["O", 0.4643, 0.0665, 0.69], ["O", 0.6332, 0.3238, 0.7324], ["O", 0.6488, 0.4562, 0.3781], ["Al", 0.7364, 0.7129, 0.6523], ["Al", 0.8674, 0.4399, 0.2762], ["Al", 0.0078, 0.9067, 0.5097], ["O", 0.9832, 0.8432, 0.4391], ["Y", 0.4529, 0.5562, 0.5712], ["O", 0.5987, 0.1033, 0.7917], ["O", 0.842, 0.5753, 0.2434], ["Al", 0.3378, 0.9922, 0.6422], ["Al", 0.6773, 0.819, 0.8547], ["O", 0.7872, 0.1011, 0.4177], ["O", 0.7421, 0.0706, 0.5334], ["O", 0.9558, 0.6363, 0.6254], ["Al", 0.0914, 0.5095, 0.3441], ["O", 0.2361, 0.8432, 0.4371], ["O", 0.1876, 0.2323, 0.7723], ["Al", 0.7341, 0.6399, 0.2709], ["O", 0.1009, 0.9407, 0.7707], ["Al", 0.3299, 0.8158, 0.3895], ["O", 0.2843, 0.5964, 0.5758], ["Y", 0.2056, 0.3576, 0.4469], ["O", 0.3756, 0.1459, 0.8105], ["O", 0.425, 0.6536, 0.662], ["O", 0.9806, 0.2699, 0.4777], ["Al", 0.3945, 0.0851, 0.3534], ["O", 0.4166, 0.2234, 0.3123], ["O", 0.7277, 0.7489, 0.2259], ["Al", 0.2537, 0.2132, 0.3303], ["O", 0.0635, 0.3268, 0.7113], ["O", 0.6845, 0.9746, 0.7106], ["O", 0.1443, 0.7125, 0.5212], ["Y", 0.6029, 0.3073, 0.8153], ["O", 0.7613, 0.5902, 0.6977], ["O", 0.7829, 0.1665, 0.6301], ["O", 0.6802, 0.9671, 0.8651], ["O", 0.0148, 0.5153, 0.8418], ["Al", 0.564, 0.8045, 0.6916], ["Al", 0.6495, 0.5888, 0.7476], ["Al", 0.3456, 0.6989, 0.7896], ["O", 0.9516, 0.7252, 0.8409], ["O", 0.3561, 0.3619, 0.6311], ["Y", 0.9892, 0.3364, 0.6253], ["O", 0.7372, 0.3147, 0.4917], ["O", 0.6775, 0.7499, 0.724], ["Y", 0.3911, 0.9774, 0.7686], ["O", 0.8621, 0.1294, 0.7822], ["Al", 0.9309, 0.1469, 0.3755], ["Y", 0.7011, 0.1827, 0.7082], ["O", 0.3244, 0.8434, 0.6165], ["O", 0.3085, 0.356, 0.37], ["O", 0.4906, 0.47, 0.7267], ["Y", 0.6342, 0.1671, 0.5641], ["Y", 0.6183, 0.995, 0.3602], ["Y", 0.3015, 0.441, 0.7044], ["O", 0.5825, 0.7743, 0.3322], ["O", 0.6959, 0.3345, 0.2872], ["O", 0.2009, 0.6459, 0.3833], ["Al", 0.7973, 0.9502, 0.7488], ["O", 0.1099, 0.9277, 0.5673], ["O", 0.8687, 0.7543, 0.5402], ["Al", 0.1113, 0.0129, 0.42], ["O", 0.1676, 0.9299, 0.6674], ["Al", 0.9819, 0.8925, 0.8272], ["O", 0.5854, 0.7174, 0.5105], ["Y", 0.5509, 0.3714, 0.6601], ["Al", 0.5799, 0.3694, 0.317], ["O", 0.6454, 0.5709, 0.6069], ["O", 0.9585, 0.3604, 0.2566], ["O", 0.6705, 0.1061, 0.2808], ["Al", 0.9161, 0.3812, 0.4839], ["O", 0.5457, 0.1525, 0.3909], ["O", 0.7257, 0.4572, 0.8896], ["Y", 0.8276, 0.0084, 0.597], ["O", 0.3062, 0.3762, 0.5221], ["O", 0.215, 0.5058, 0.2998], ["Al", 0.0335, 0.8116, 0.6177], ["O", 0.9604, 0.5351, 0.4475], ["Al", 0.0651, 0.6728, 0.8109], ["Al", 0.8979, 0.5597, 0.6895], ["O", 0.4728, 0.8248, 0.4196], ["Al", 0.5704, 0.221, 0.4557], ["O", 0.569, 0.5053, 0.2862], ["Al", 0.1504, 0.5683, 0.5374], ["O", 0.4948, 0.3187, 0.4658], ["O", 0.382, 0.1133, 0.5917], ["Al", 0.1389, 0.6602, 0.4512], ["O", 0.719, 0.5887, 0.4693], ["O", 0.1539, 0.5511, 0.6641], ["O", 0.7198, 0.8086, 0.4242], ["O", 0.8301, 0.0042, 0.335], ["O", 0.4946, 0.0788, 0.4978], ["O", 0.4878, 0.7003, 0.8303], ["O", 0.8209, 0.8727, 0.807], ["O", 0.3913, 0.9331, 0.3385], ["O", 0.8874, 0.9677, 0.5071], ["O", 0.0235, 0.6256, 0.7428], ["O", 0.9547, 0.5367, 0.3329], ["O", 0.0563, 0.1305, 0.4092], ["O", 0.1849, 0.5347, 0.4731], ["O", 0.7778, 0.2734, 0.8521], ["O", 0.1443, 0.2204, 0.2837], ["O", 0.2256, 0.5394, 0.7671], ["O", 0.0216, 0.3241, 0.3561], ["O", 0.2475, 0.7731, 0.8128], ["Al", 0.8504, 0.0953, 0.4808], ["O", 0.9772, 0.445, 0.5511], ["Y", 0.2891, 0.9382, 0.5188], ["O", 0.4399, 0.8118, 0.7399], ["O", 0.2282, 0.0609, 0.3672], ["Al", 0.0728, 0.4932, 0.7267], ["Y", 0.7974, 0.5314, 0.5527], ["Al", 0.7744, 0.618, 0.8637], ["Al", 0.0441, 0.9424, 0.7055], ["Y", 0.8616, 0.6219, 0.3958], ["Al", 0.0255, 0.1921, 0.7526], ["O", 0.8966, 0.4043, 0.6955], ["O", 0.6888, 0.356, 0.6046], ["Al", 0.0861, 0.334, 0.285], ["Al", 0.2099, 0.1151, 0.8096], ["Al", 0.7553, 0.7601, 0.4902], ["Al", 0.5644, 0.4724, 0.4347], ["Al", 0.298, 0.6836, 0.6348], ["Al", 0.7348, 0.1117, 0.8292], ["O", 0.9167, 0.8399, 0.6558], ["Y", 0.2343, 0.1982, 0.5704], ["O", 0.669, 0.8167, 0.6298], ["Al", 0.5431, 0.7308, 0.4432], ["O", 0.7151, 0.7164, 0.8916], ["O", 0.1756, 0.0533, 0.4861], ["O", 0.0918, 0.0383, 0.86], ["O", 0.8129, 0.7273, 0.3307], ["Y", 0.4239, 0.5561, 0.3294], ["O", 0.4733, 0.5625, 0.4203], ["O", 0.6759, 0.5398, 0.8079], ["O", 0.9615, 0.0353, 0.7174], ["Al", 0.7508, 0.8321, 0.3534], ["H", 0.9035, 0.633, 0.216], ["H", 0.7133, 0.82, 0.2384], ["H", 0.7555, 0.1273, 0.2646], ["H", 0.6723, 0.1982, 0.2815], ["H", 0.8664, 0.3555, 0.8544], ["H", 0.0875, 0.5026, 0.8537], ["H", 0.4611, 0.6148, 0.8475], ["H", 0.7684, 0.4316, 0.9165]]}, "structure_after_r2scan": {"lattice_angstrom": [[11.424, 0.0, 0.0], [-5.712, 9.894, 0.0], [0.0, 0.0, 25.192]], "sites_fractional": [["W", 0.2108, 0.7561, 0.0638], ["Se", 0.8776, 0.4224, 0.9984], ["Se", 0.878, 0.4223, 0.1302], ["W", 0.377, 0.0893, 0.0641], ["Se", 0.0435, 0.7561, 0.9977], ["Se", 0.0441, 0.7571, 0.1301], ["W", 0.2108, 0.2561, 0.0636], ["Se", 0.8778, 0.9236, 0.997], ["Se", 0.8785, 0.9251, 0.1296], ["W", 0.3782, 0.5905, 0.0636], ["Se", 0.045, 0.2568, 0.9969], ["Se", 0.0449, 0.2563, 0.1302], ["W", 0.5442, 0.9229, 0.0638], ["Se", 0.2111, 0.59, 0.9973], ["Se", 0.2115, 0.5897, 0.1302], ["W", 0.5438, 0.4219, 0.064], ["Se", 0.2112, 0.0897, 0.9972], ["Se", 0.2106, 0.09, 0.1303], ["W", 0.7113, 0.7575, 0.064], ["Se", 0.3781, 0.4232, 0.9974], ["Se", 0.3772, 0.4232, 0.13], ["W", 0.8784, 0.0909, 0.0633], ["Se", 0.5452, 0.7572, 0.9972], ["Se", 0.5446, 0.7566, 0.1302], ["W", 0.7099, 0.2555, 0.0643], ["Se", 0.3773, 0.9229, 0.9975], ["Se", 0.3775, 0.9226, 0.1302], ["W", 0.877, 0.5894, 0.0643], ["Se", 0.5433, 0.2551, 0.9978], ["Se", 0.5436, 0.2558, 0.1307], ["W", 0.0445, 0.9242, 0.0636], ["Se", 0.7107, 0.59, 0.9988], ["Se", 0.7093, 0.5892, 0.1299], ["W", 0.0453, 0.4228, 0.0639], ["Se", 0.7106, 0.0901, 0.9974], ["Se", 0.7114, 0.0893, 0.1302], ["O", 0.031, 0.1647, 0.6009], ["O", 0.4493, 0.0541, 0.6908], ["O", 0.6248, 0.3115, 0.7326], ["O", 0.6406, 0.4466, 0.3773], ["Al", 0.7208, 0.6949, 0.6522], ["Al", 0.8652, 0.4328, 0.2758], ["Al", 0.0028, 0.8958, 0.5085], ["O", 0.9778, 0.8308, 0.4389], ["Y", 0.4428, 0.5409, 0.5716], ["O", 0.5901, 0.0907, 0.7915], ["O", 0.8436, 0.57, 0.2439], ["Al", 0.3239, 0.9752, 0.6424], ["Al", 0.6675, 0.8088, 0.8543], ["O", 0.7797, 0.0859, 0.4183], ["O", 0.7322, 0.0529, 0.5341], ["O", 0.9403, 0.6194, 0.625], ["Al", 0.0847, 0.4964, 0.3445], ["O", 0.2272, 0.8287, 0.4376], ["O", 0.1779, 0.2165, 0.7685], ["Al", 0.7349, 0.6359, 0.2698], ["O", 0.0864, 0.9253, 0.7682], ["Al", 0.3228, 0.8029, 0.3903], ["O", 0.2731, 0.5792, 0.5765], ["Y", 0.198, 0.3434, 0.4468], ["O", 0.3649, 0.1311, 0.8089], ["O", 0.4107, 0.6346, 0.6629], ["O", 0.9717, 0.2538, 0.4786], ["Al", 0.3911, 0.0747, 0.3527], ["O", 0.4135, 0.2143, 0.3118], ["O", 0.7434, 0.7572, 0.2273], ["Al", 0.2494, 0.2021, 0.3294], ["O", 0.0526, 0.3121, 0.7097], ["O", 0.6716, 0.9582, 0.7087], ["O", 0.1358, 0.6987, 0.5219], ["Y", 0.5919, 0.2941, 0.8153], ["O", 0.7509, 0.5763, 0.6978], ["O", 0.7727, 0.1502, 0.6301], ["O", 0.6746, 0.9588, 0.8653], ["O", 0.0059, 0.5083, 0.848], ["Al", 0.5501, 0.7866, 0.6914], ["Al", 0.6371, 0.572, 0.7474], ["Al", 0.3328, 0.683, 0.7895], ["O", 0.939, 0.7128, 0.8399], ["O", 0.3443, 0.3442, 0.6311], ["Y", 0.9775, 0.3212, 0.6248], ["O", 0.7288, 0.2988, 0.4923], ["O", 0.6631, 0.7315, 0.723], ["Y", 0.3822, 0.9632, 0.7695], ["O", 0.8513, 0.1158, 0.7798], ["Al", 0.9233, 0.133, 0.3756], ["Y", 0.6897, 0.169, 0.7078], ["O", 0.3208, 0.8308, 0.6164], ["O", 0.3039, 0.3438, 0.3697], ["O", 0.4792, 0.4514, 0.7262], ["Y", 0.6222, 0.1478, 0.5645], ["Y", 0.6105, 0.9802, 0.3604], ["Y", 0.2898, 0.4219, 0.7046], ["O", 0.5742, 0.7612, 0.3353], ["O", 0.6932, 0.3289, 0.286], ["O", 0.1944, 0.6321, 0.3843], ["Al", 0.7857, 0.9378, 0.7473], ["O", 0.1037, 0.9191, 0.5663], ["O", 0.8677, 0.7406, 0.5424], ["Al", 0.1063, 0.0004, 0.4188], ["O", 0.1513, 0.9116, 0.6644], ["Al", 0.9689, 0.879, 0.8255], ["O", 0.5784, 0.7022, 0.5109], ["Y", 0.5369, 0.3508, 0.66], ["Al", 0.5759, 0.3626, 0.3152], ["O", 0.6334, 0.5521, 0.6068], ["O", 0.9576, 0.355, 0.2569], ["O", 0.66, 0.0984, 0.2832], ["Al", 0.9075, 0.3661, 0.4838], ["O", 0.5414, 0.1411, 0.3907], ["O", 0.713, 0.4456, 0.8907], ["Y", 0.8161, 0.9915, 0.599], ["O", 0.2966, 0.3615, 0.5221], ["O", 0.2098, 0.4929, 0.3012], ["Al", 0.0081, 0.792, 0.6115], ["O", 0.9515, 0.5207, 0.4478], ["Al", 0.0537, 0.6585, 0.8125], ["Al", 0.886, 0.5436, 0.6897], ["O", 0.4655, 0.8131, 0.4215], ["Al", 0.5636, 0.2074, 0.4557], ["O", 0.569, 0.5006, 0.2838], ["Al", 0.1402, 0.5536, 0.538], ["O", 0.4906, 0.3072, 0.4661], ["O", 0.3729, 0.0976, 0.5918], ["Al", 0.1304, 0.646, 0.4516], ["O", 0.7132, 0.5757, 0.4705], ["O", 0.1389, 0.5391, 0.6634], ["O", 0.7134, 0.7937, 0.4249], ["O", 0.8228, 0.9907, 0.3349], ["O", 0.486, 0.0643, 0.4972], ["O", 0.4772, 0.6895, 0.8306], ["O", 0.8082, 0.8602, 0.8051], ["O", 0.3846, 0.9203, 0.3393], ["O", 0.8768, 0.9491, 0.5074], ["O", 0.0073, 0.6027, 0.7453], ["O", 0.949, 0.5255, 0.3339], ["O", 0.0495, 0.1169, 0.4086], ["O", 0.1747, 0.5192, 0.4738], ["O", 0.7725, 0.2663, 0.8487], ["O", 0.1384, 0.2084, 0.2835], ["O", 0.2146, 0.5241, 0.7659], ["O", 0.0138, 0.3103, 0.3564], ["O", 0.2358, 0.7587, 0.8123], ["Al", 0.841, 0.0791, 0.4817], ["O", 0.9665, 0.4308, 0.551], ["Y", 0.2816, 0.9247, 0.5191], ["O", 0.4284, 0.7962, 0.7398], ["O", 0.2244, 0.0503, 0.3665], ["Al", 0.0623, 0.4779, 0.7261], ["Y", 0.7853, 0.5115, 0.5531], ["Al", 0.7624, 0.6055, 0.8637], ["Al", 0.0302, 0.9252, 0.7026], ["Y", 0.8547, 0.6101, 0.396], ["Al", 0.0147, 0.1766, 0.7505], ["O", 0.8845, 0.3878, 0.6944], ["O", 0.6776, 0.3364, 0.6053], ["Al", 0.0805, 0.3222, 0.2852], ["Al", 0.199, 0.0999, 0.807], ["Al", 0.7491, 0.7469, 0.4916], ["Al", 0.558, 0.4606, 0.435], ["Al", 0.2865, 0.6683, 0.6352], ["Al", 0.7283, 0.1022, 0.8286], ["O", 0.9001, 0.8252, 0.653], ["Y", 0.224, 0.1826, 0.5706], ["O", 0.6516, 0.7964, 0.6285], ["Al", 0.5369, 0.7181, 0.4434], ["O", 0.708, 0.7084, 0.891], ["O", 0.1698, 0.0421, 0.4849], ["O", 0.0806, 0.0256, 0.8574], ["O", 0.8086, 0.7172, 0.3313], ["Y", 0.4189, 0.5449, 0.3293], ["O", 0.4663, 0.5494, 0.4209], ["O", 0.6626, 0.5258, 0.8082], ["O", 0.9486, 0.0198, 0.7148], ["Al", 0.744, 0.8191, 0.3541], ["H", 0.9152, 0.6375, 0.2221], ["H", 0.7947, 0.8505, 0.2377], ["H", 0.7325, 0.1067, 0.261], ["H", 0.6683, 0.1944, 0.2829], ["H", 0.8607, 0.3482, 0.8535], ["H", 0.0696, 0.5081, 0.8728], ["H", 0.4511, 0.6063, 0.8496], ["H", 0.7644, 0.4225, 0.9143]]}, "definitions": "The barrier for holes is the channel's valence edge less the insulator's, and that for electrons is the insulator's conduction edge less the channel's. By our own rule, the glass's valence edge passes over one filled level for every 20 anions, which in oxides usually puts it 0.2 to 0.7 eV under the highest, and with nitrogen can put it further. Its conduction edge passes over up to as many empty levels that are spread over fewer than ten atoms.", "run_times": ["r²SCAN and HSE06 on the channel in our DFT code, 2 runs (3 to 12 atoms): 24 to 45 s each on 16 vCPUs (AMD EPYC, Intel Xeon).", "melt, quench and vibrations of the glass with PET-MAD, 6 runs (115 atoms): 1,015 to 2,264 s each on 4 vCPUs (AMD EPYC, Intel Xeon).", "r²SCAN relaxation of the glass in our DFT code, 6 runs (115 atoms): 102 to 998 s each on 16 vCPUs (AMD EPYC, Intel Xeon).", "levels of the glass in our DFT code, once with HSE06 and twice with dielectric-dependent PBE0, 6 runs (115 atoms): 194 to 282 s each on 16 vCPUs (AMD EPYC, Intel Xeon).", "melt and quench of the film with PET-MAD, 16 runs (147 atoms): 1,697 to 2,931 s each on 4 vCPUs (AMD EPYC).", "relaxation of the sheet on the film with PET-MAD and D3, 16 runs (183 atoms): 533 to 839 s each on 4 vCPUs (AMD EPYC).", "r²SCAN+rVV10 relaxation of the stack in our DFT code, 16 runs (183 atoms): 62 to 148 s each on 16 vCPUs (AMD EPYC, Intel Xeon)."]}